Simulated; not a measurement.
{"material": "P4/mmm NbRu(101) on Fm-3m TaN(100)", "family": "joints between two conductors", "design": {"substrate": "TaN Fm-3m", "film": "NbRu", "fit": 1}, "method": "One abrupt interface between two stoichiometric slabs in vacuum, at 0 K, with the film strained to the substrate. Indices are on the axes of each space group's standard setting. Each crystal was relaxed beforehand in r²SCAN+rVV10 in VASP. The learned potential PET-MAD ranked its faces and endings, and with D3 chose the arrangement, and but for magnetic metals and some other magnets set the film's thinning and inner displacements and each slab's far face, which DFT holds as they are. r²SCAN+rVV10 in our DFT code (PAW, 480 eV, dipole correction) relaxed up to 6 Å on each side of the interface, and the same atoms of each slab alone, for up to three pairs of endings. The values are those of the pair with the highest work of separation less the cost of its two cuts, which is the potential's less what the bare slabs gain in DFT.", "check_against_measurements": {"summary": "The works were compared with published values for 30 pairs. The 6 pairs of solid elements, whose values rest on estimated surface energies, were 0.27 J/m² off (root mean square), but the 24 of a metal on a carbide, nitride or boride, mostly measured as liquid drops and then raised by 28% (the median by which the solid metals' calculated surface energies exceed their liquids' measured surface tensions), were 1.3 J/m² too high on average, and their differences hardly beat predicting none (1.15 against 1.26 J/m²). The work functions of 41 faces, nearly all of elements, were 0.31 eV off, and 0.11 eV too low on average. Works between other compounds, and the distance, are unchecked. About a fifth of the library was added after this comparison: most of its magnets, ordered alloys and semimetals, every crystal of over 24 atoms, and those with Pr, Nd or a noble gas.", "properties": {"work of separation": {"bar": "missed, with an error in a change of 1.18 J/m², against a bar of 0.45 and 1.44 for predicting no change", "least_change_taken_as_resolved": "1.45 J/m²"}, "contact potential": {"bar": "missed, with an error in a change of 0.41 eV, against a bar of 0.30 and 0.82 for predicting no change", "least_change_taken_as_resolved": "0.45 eV"}}}, "warnings": ["Nothing tests how far the two crystals would react in time, or whether this interface could be grown. Other faces, endings or oxygen contents can give very different values."], "substrate": {"formula": "TaN", "space_group": "Fm-3m", "lattice_lengths_A": [4.389, 4.389, 4.389], "face": "(100)", "cells_in_the_ending": 1, "outer_planes_before_relaxing": "TaN, TaN at 2.2 Å", "on_the_relaxed_bare_face": "each element's outermost atom lies at a depth of 0.0 Å for N and 0.4 Å for Ta", "bare_work_function_eV": 3.14}, "film": {"formula": "NbRu", "space_group": "P4/mmm", "lattice_lengths_A": [3.039, 3.039, 3.399], "face": "(101)", "cells_in_the_ending": 1, "outer_planes_before_relaxing": "NbRu, NbRu at 2.3 Å", "on_the_relaxed_bare_face": "each element's outermost atom lies at a depth of 0.0 Å for Nb and 0.2 Å for Ru", "note": "The lattice lengths are the unstrained crystal's, and the bare levels the strained film's.", "bare_work_function_eV": 4.46}, "fit": "2 cells of NbRu(101) on 3 of TaN(100), with [010] along [011], in 28.9 Å² and 60 atoms; the film is strained by +2.1% and +2.1% in the plane and −2.7% along its normal", "values": {"work_of_separation_J_per_m2": 4.0, "shortest_distance_across_A": 2.17, "contact_potential_eV": 1.32}, "standard_errors": {}, "definitions": {"work_of_separation_J_per_m2": "The energy to part the interface into two relaxed slabs, with the film still strained.", "shortest_distance_across_A": "The shortest distance between an atom of the substrate and one of the film.", "contact_potential_eV": "The film's work function less the substrate's, on the bare faces that join."}, "search": ["the learned potential PET-MAD, with D3's dispersion, relaxed 32 placings, and has a work of separation of 3.93 J/m² for this one", "TaN ends, before relaxing and in one cell of its face, in TaN, TaN at 2.2 Å", "NbRu ends, before relaxing and in one cell of its face, in NbRu, NbRu at 2.3 Å"], "other_endings": [], "bonding": "shortest distance across 2.17 Å (Nb–N, the film's atom first); contacts within 1.17 times their covalent radii and 0.7 Å of both atoms' shortest: Nb–N 6.9 per nm² at 2.17–2.18 Å, Ru–Ta 10.4 per nm² at 2.54–2.95 Å", "structure": {"cell_A": [[3.103, 0.0, 0.0], [0.0, 9.309, 0.0], [0.0, 0.0, 38.4]], "symbols": "Ta N Ta N Ta N Ta N Ta N Ta N Ta N Ta N Ta N Ta N Ta N Ta N Ta N Ta N Ta N Ta N Ta N Ta N Nb Ru Nb Ru Nb Ru Nb Ru Nb Ru Nb Ru Nb Ru Nb Ru Nb Ru Nb Ru Nb Ru Nb Ru", "substrate_atoms": 36, "positions_from_the_learned_potential_A": [[1.27, 1.45, 7.13], [2.83, 9.21, 6.77], [2.87, 9.23, 9.05], [1.31, 1.48, 9.3], [1.26, 1.46, 11.52], [2.8, 9.22, 11.31], [2.87, 0.15, 13.51], [1.32, 1.63, 13.86], [1.31, 1.53, 16.06], [2.86, 9.25, 15.73], [2.86, 0.03, 18.05], [1.31, 1.7, 18.24], [1.27, 4.55, 7.13], [2.83, 3.0, 6.77], [2.87, 3.02, 9.05], [1.31, 4.58, 9.3], [1.26, 4.57, 11.52], [2.8, 3.01, 11.31], [2.87, 3.1, 13.52], [1.32, 4.65, 13.77], [1.31, 4.64, 15.96], [2.86, 3.09, 15.83], [2.87, 3.17, 18.59], [1.31, 4.69, 18.12], [1.27, 7.65, 7.13], [2.83, 6.11, 6.77], [2.87, 6.13, 9.05], [1.31, 7.68, 9.3], [1.26, 7.67, 11.52], [2.8, 6.11, 11.31], [2.87, 6.27, 13.59], [1.32, 7.9, 13.58], [1.31, 7.62, 15.65], [2.86, 6.13, 15.87], [2.86, 6.39, 18.22], [1.31, 7.82, 17.72], [1.32, 7.38, 31.63], [2.88, 0.37, 31.44], [1.32, 0.4, 29.42], [2.87, 7.37, 29.46], [1.32, 7.44, 27.2], [2.87, 0.45, 27.2], [1.32, 0.54, 24.98], [2.87, 7.7, 24.91], [1.31, 7.78, 22.58], [2.87, 0.76, 22.79], [1.31, 0.97, 20.36], [2.87, 7.87, 20.58], [1.32, 2.72, 31.63], [2.88, 5.03, 31.44], [1.32, 5.05, 29.42], [2.87, 2.71, 29.46], [1.32, 2.78, 27.2], [2.87, 5.11, 27.2], [1.32, 5.33, 24.98], [2.87, 2.75, 25.16], [1.31, 3.2, 23.09], [2.86, 5.6, 22.68], [1.31, 5.32, 20.35], [2.87, 3.14, 21.08]], "relaxed_positions_A": [[1.27, 1.45, 7.13], [2.83, 9.21, 6.77], [2.87, 9.23, 9.05], [1.31, 1.48, 9.3], [1.26, 1.46, 11.52], [2.8, 9.22, 11.31], [3.08, 0.21, 13.48], [1.52, 1.73, 13.85], [1.5, 1.63, 16.11], [3.01, 9.4, 15.73], [3.12, 0.13, 18.02], [1.56, 1.7, 18.33], [1.27, 4.55, 7.13], [2.83, 3.0, 6.77], [2.87, 3.02, 9.05], [1.31, 4.58, 9.3], [1.26, 4.57, 11.52], [2.8, 3.01, 11.31], [3.09, 3.27, 13.52], [1.53, 4.78, 13.86], [1.44, 4.76, 16.12], [3.04, 3.22, 15.82], [3.11, 3.23, 18.5], [1.57, 4.77, 18.3], [1.27, 7.65, 7.13], [2.83, 6.11, 6.77], [2.87, 6.13, 9.05], [1.31, 7.68, 9.3], [1.26, 7.67, 11.52], [2.8, 6.11, 11.31], [3.1, 6.31, 13.5], [1.53, 7.91, 13.64], [1.39, 7.83, 15.76], [2.98, 6.3, 15.74], [3.13, 6.37, 18.03], [1.56, 7.9, 17.8], [1.58, 7.1, 31.64], [3.14, 0.1, 31.45], [1.58, 0.12, 29.43], [3.13, 7.09, 29.47], [1.58, 7.16, 27.21], [3.13, 0.18, 27.21], [1.58, 0.44, 24.93], [3.13, 7.7, 24.81], [1.58, 7.82, 22.49], [3.13, 0.85, 22.8], [1.57, 1.08, 20.43], [3.13, 7.93, 20.53], [1.58, 2.45, 31.64], [3.14, 4.75, 31.45], [1.58, 4.78, 29.43], [3.13, 2.44, 29.47], [1.58, 2.51, 27.21], [3.13, 4.83, 27.21], [1.58, 5.37, 25.04], [3.13, 2.65, 25.19], [1.58, 3.32, 23.15], [3.13, 5.66, 22.66], [1.58, 5.37, 20.39], [3.13, 3.21, 21.04]], "largest_force_eV_per_A": 0.072}, "run_times": ["structure search with the learned potential PET-MAD and D3 (60 atoms): 129 s on 16 vCPUs (AMD EPYC).", "r²SCAN+rVV10 relaxation of a slab in our DFT code, 4 runs (24 to 60 atoms): 45 to 424 s each on 16 vCPUs (AMD EPYC, Intel Xeon).", "r²SCAN+rVV10 single point of a slab in our DFT code, 3 runs (24 to 60 atoms): 36 to 90 s each on 16 vCPUs (AMD EPYC, Intel Xeon)."]}